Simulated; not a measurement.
{"formula": "Hf2CrAl3", "space_group": "P6_3/mmc", "property": "Bader charges", "method": {"name": "r²SCAN, with Bader's analysis of the density", "program": "our DFT code", "known_error": "In our tests on over 100 crystals, our DFT code's and VASP's mean charges of an element differed by 0.01 e in the median, and by about 0.3 e at most, in perchlorates, where our DFT code's match a calculation with all the electrons."}, "notes": ["A Bader charge is not an oxidation state: in a salt it's usually smaller, and in an alloy it also counts how the atoms share the space.", "Our own script averages the atoms' charges, and gives any maximum of the density on a bond between two like atoms of a non-metal or metalloid to those atoms.", "Electrons between the atoms, as in an electride, count as an atom's unless the density has a maximum there.", "The values leave out spin–orbit coupling.", "The remaining notes are on the crystal's structure and ground state.", "r²SCAN can give a metal moments that are too large, or that the real one lacks, and can choose the wrong order."], "structure": {"cell": {"a": 5.285, "c": 8.513}, "sites": [["Hf", "4f", "1/3", "2/3", 0.0553], ["Cr", "2a", 0, 0, 0], ["Al", "6h", 0.8305, 0.661, 0.25]], "relaxed_in": "r²SCAN", "starting_structure": "a calculated one from the Alexandria database"}, "values": {"mean_charges_e": {"Hf": 0.98, "Cr": -0.73, "Al": -0.41}, "mean_basin_volumes_Å3": {"Hf": 17.3, "Cr": 17.9, "Al": 16.8}}, "ground_state": {"method": "r²SCAN", "program": "our DFT code", "energy_above_hull_meV_per_atom": 0, "magnetic_order": "ferromagnetic"}, "run_times": {"this_property": ["Our DFT code, r²SCAN single point with Bader charges (12 atoms, 864 k-points, spin-polarised): 39 s on 16 vCPUs (AMD EPYC)."]}}